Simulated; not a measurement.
{"step": "Ta(CH3)3Cl2* → Ta(CH2)(CH3)2Cl2* + H*", "covered_by": "I*, 10 in the cell, or 6.5 a nm²", "face": "TaSi₂(10-12)", "about": "Part of a network of reactions for the thermal atomic layer deposition of TaSi2 on itself. The slab was cut from the crystal at rev-vdW-DF2's lattice (a = 4.800, c = 6.586 Å), and is 7.6 Å thick, with its lowest 52% of atoms held and Si outermost. In rev-vdW-DF2 it had the lowest surface energy of 24 endings of 6 low-index faces that aren't polar, each in its smallest cell, at chemical potentials midway between those of the film's equilibria with its two neighbouring solids. In rev-vdW-DF2's tests of this slab with Cl, CO and an adatom, a finer k-mesh than the energies' moved an energy of adsorption by up to 0.009 eV (0.6%), a wider cell (where the site was the same) by 0.01 eV (0.7%), and more held layers by 0.06 eV (3.8%), where the percentages are of those energies' mean size.", "method": "Plane-wave PAW DFT in our DFT code. rev-vdW-DF2 made the structures and vibrations, from starts that learned potentials proposed, and r²SCAN+rVV10, optB88-vdW and RPBE are single points on those structures. optB88-vdW is close kin to rev-vdW-DF2, so their agreement shows little. RPBE has no dispersion, so it binds large fragments too weakly, to the slab and to each other. A star marks what is adsorbed. Energies are electronic, with no zero-point energy unless they say so. PET-MAD ran with D3 dispersion. The slab is Ta27Si60, with its lowest 45 atoms held, in a cell of 1.53 nm² by 27.5 Å, with a dipole correction. Its k-mesh is 2×2 shifted for structures and 3×3 shifted for energies, which are extrapolated from a Gaussian smearing of 0.2 eV. Each energy had a search for lower electronic states. rev-vdW-DF2's also tested for a magnet, and the other methods have spin only where it found one. In a bond or a structure the slab's atoms are marked (s) and the layer's (l), and z is from the slab's highest atom under the layer alone. Atoms count as bonded within 1.22 times the sum of their covalent radii plus 0.1 Å, and hollows of different stacking aren't told apart. Wavenumbers are with the slab held still, so by the reduced mass the stretch of a bond to one of its atoms is too low, by up to about half where that atom is much the lighter. The layer is held still too, so the stretch of a heavy atom's bond to one of its light atoms can be several times too low. The layer's copies are spectators, and whatever the equation names is added to them. Every structure has that same count, which stay whole on the slab but are arranged anew, and its energy is taken against the layer alone, as its own search arranged it, which needn't be the lowest way. What is added can squeeze the spectators into the rest of a small cell, which can cost more than on a wide face at this coverage. Only a metal atom that is added, bare or in a complex, may bond to spectators, and not if one of its ligands is their like. Any other bond to one counts as another species, and so as another step. Whether such a layer would form, or last at a process's temperature, isn't tested here. Each reactant and product is at its lowest found, in a cell of its own with the whole layer. But Ta(CH3)3Cl2* was sought by landing the free molecule, so a lower form may lie behind a barrier. A path may pass through such a form, and the values still count from the given one.", "the_layer_alone_in_rev-vdW-DF2": {"copies_by_their_bonds": {"I to 1 Si and 1 Ta": 5, "I to 1 Si": 4, "I to 1 Ta": 1}, "it_rebuilds_the_face": "It moves atoms of the slab by up to about 0.8 Å."}, "search": "The learned potential PET-MAD began 18 scans and 40 guesses with the bonds half made, tried tops in 112 further arrangements of the spectators, and refined the lowest. DFT tried 3 of its lowest paths, and a lower one may exist. Moves between sites, of the spectators too, are taken to be faster than the step.", "known_errors": ["Against 15 barriers of small molecules on Ru, Rh, Ir and NiAl, derived from measurements (three are those of functionals that match molecular beams, one of them RPBE), the mean absolute error was 0.41 eV (46% of the mean size) in rev-vdW-DF2, 0.50 (55%) in r²SCAN+rVV10, 0.35 (39%) in optB88-vdW and 0.16 (18%) in RPBE. On average rev-vdW-DF2 put the 7 from the gas 0.56 eV (77%) too low, the 5 splittings on the surface 0.29 eV (31%) too low and the 3 recombinations 0.28 eV (22%) too high. In rev-vdW-DF2, 29 differences between them of over 0.2 eV (0.87 on average) were 58% off, and 86% had the right sign. So rev-vdW-DF2 missed our pass mark (0.2 eV and 25%, with differences under 50% off and 85% right in sign). RPBE met it. Trends between faces are barely tested. No measured case had a halogen, a precursor or a large ligand, or was on Mo or a silicide.", "In all 26 whole reactions that were checked against tabulated enthalpies (of metal halides, carbonyls and RuO₄), all four methods put the way from the gaseous precursor to the film too far uphill, by a mean 1.6 to 1.9 eV a molecule (47% to 57% of the mean size). Their spread doesn't show this error, and how it's shared among the steps is unknown.", "That check is of clean faces. Among spectators only two values were checked, water's binding among O on Ru and CO's barrier to burning among O on Rh (with 0.44 of a layer, against the measured 0.5), and the mean absolute error was 0.18 eV (20% of the mean size) in rev-vdW-DF2, 0.33 (37%) in r²SCAN+rVV10, 0.18 (21%) in optB88-vdW and 0.27 (30%) in RPBE. These are too few for a pass.", "A lower arrangement may exist. A fragment that is no step's reactant has seldom had such a start.", "Of 161 random states and tops on covered faces, a search twice as long from another seed found one lower by over 0.1 eV for 29 (18%), by 1.12 eV at most, and only a higher one for 25. It found one for 1 of the 2 that had none.", "In 14 random cases with no spin in the narrower cells, VASP's r²SCAN+rVV10 gave the saddles' heights over their two ends within 0.008 eV of this program's on average (1.0% of their mean size), and 0.04 eV at worst."], "outcome": "The top is a saddle that was converged on DFT's forces, with a negative curvature along its mode. DFT relaxations from its two sides gave the structures before and after it. Those could stop at 0.05 eV/Å, so either may be a shelf and no true minimum.", "top_above_the_reactants_eV": {"covered": {"rev-vdW-DF2": 2.26, "r²SCAN+rVV10": 2.41, "optB88-vdW": 2.46, "RPBE": 3.67, "range": "1.41 eV, 52% of their mean size (0.20 eV without RPBE)"}, "clean": {"rev-vdW-DF2": 0.52, "r²SCAN+rVV10": 0.57, "optB88-vdW": 0.53, "RPBE": 0.55}}, "top_above_the_free_molecule_eV": {"covered": {"rev-vdW-DF2": 1.8, "r²SCAN+rVV10": 1.89, "optB88-vdW": 1.83, "RPBE": 3.96, "range": "2.16 eV, 91% of their mean size (0.09 eV without RPBE)", "signs": "agree"}, "clean": {"rev-vdW-DF2": -0.72, "r²SCAN+rVV10": -0.69, "optB88-vdW": -0.55, "RPBE": 1.43}}, "rise_of_the_top_from_the_clean_face_eV": {"rev-vdW-DF2": 2.53, "r²SCAN+rVV10": 2.58, "optB88-vdW": 2.38, "RPBE": 2.52, "range": "0.20 eV, 8% of their mean size (0.20 eV without RPBE)", "signs": "agree"}, "rates": {"about": "By transition-state theory, at kT/h over the highest in free energy of the top and the two sides, with no tunnelling, diffusion or count of equivalent paths. Where two fragments meet, a constant is per site, and is to be multiplied by both coverages. The adsorbate's atoms vibrate harmonically on a rigid slab, with imaginary modes and those under 50 cm⁻¹ raised to that, which understates the entropy of what is loosely bound. They leave out the layer's own vibrations and the entropy of its arrangements. The products apart have no energy here, so no rise to them is counted.", "°C": [200, 300, 400], "forward": {"rev-vdW-DF2_zero_point_change_to_the_top_eV": -0.14, "rev-vdW-DF2_prefactor_over_the_top_at_300_°C_per_s": "3.1e+10", "log10_rate_constant_per_s": {"rev-vdW-DF2": [-12.1, -8.2, -5.4], "r²SCAN+rVV10": [-13.7, -9.5, -6.5], "optB88-vdW": [-14.2, -9.9, -6.9], "RPBE": [-27.2, -20.6, -16.0], "range": [15.1, 12.4, 10.6], "range_without_RPBE": [2.1, 1.7, 1.5]}}, "from_the_gas": {"about": "Of an ideal gas that is trapped at every collision, and then either leaves or takes this step, on 15 sites a nm². It assumes a free way to where the path begins, which may be a ready hole in the layer, so the real chance may be orders of magnitude lower.", "collisions_per_site_and_s_at_10_Pa": [4700.0, 4300.0, 3900.0], "log10_chance_per_collision_if_the_way_in_is_free": {"rev-vdW-DF2": [-24.6, -21.3, -19.0], "r²SCAN+rVV10": [-25.5, -22.1, -19.6], "optB88-vdW": [-24.9, -21.5, -19.2], "RPBE": [-47.5, -40.2, -35.1], "range": [22.9, 18.9, 16.1], "range_without_RPBE": [0.9, 0.8, 0.6]}}}, "in_rev-vdW-DF2": {"apart": {"Ta(CH3)3Cl2*": "it lies clear of the slab", "H*": "H to 2 Ta"}, "along_the_path": {"before": {"eV_against_the_top_on_the_structures_mesh": -0.82, "parting_C10–H12_Å": 1.12, "bonded": "no bond to the slab; Ta to a spectator's I"}, "top": {"eV_against_the_top_on_the_structures_mesh": 0.0, "parting_C10–H12_Å": 1.66, "bonded": "C to 1 Ta; H to 1 Si and 1 Ta; Ta to a spectator's I"}, "after": {"eV_against_the_top_on_the_structures_mesh": -0.16, "parting_C10–H12_Å": 2.19, "bonded": "C to 1 Ta; H to 1 Si and 1 Ta; Ta to a spectator's I"}}, "at_the_top": {"bonds_to_the_slab_Å": {"C10–Ta(s)": [2.44], "H12–Si(s)": [1.77], "H12–Ta(s)": [1.93]}, "own_bonds_Å": {"Ta1–C2": 2.18, "Ta1–C6": 2.16, "Ta1–C10": 2.15, "Ta1–Cl14": 2.36, "Ta1–Cl15": 2.33}, "bader_charge_e": -0.69, "bader_charges_e": {"Ta1": 2.24, "C2": -0.43, "C6": -0.45, "C10": -0.75, "Cl14": -0.58, "Cl15": -0.57}, "work_function_eV": {"the_layer_alone": 4.92, "with_it": 4.95}, "wavenumbers_cm-1": "808i 43 45 56 67 89 104 119 142 162 178 207 223 245 286 307 328 337 458 499 503 546 578 623 633 649 699 792 934 1157 1168 1252 1369 1373 1378 1391 1453 2787 2880 2890 2922 2989 2992 3024 3039", "to_the_nearest_spectators_Å": ["Ta1–I(l) 3.22", "H11–I(l) 2.87", "H11–I(l) 3.07", "H3–I(l) 3.12"], "structure_Å": "Ta1 0.00 0.00 3.69; C2 0.21 -1.69 5.05; H3 -0.13 -2.67 4.69; H4 -0.49 -1.36 5.85; H5 1.21 -1.79 5.49; C6 -1.18 1.45 4.77; H7 -2.26 1.27 4.71; H8 -0.97 2.48 4.42; H9 -0.87 1.40 5.83; C10 0.30 0.68 1.67; H11 1.40 0.85 1.69; H12 -0.95 0.03 0.79; H13 -0.21 1.65 1.90; Cl14 -1.96 -1.08 2.94; Cl15 1.89 1.04 4.59; Ta(s) 0.11 0.45 -0.75; Si(s) -2.23 -0.73 -0.17; I(l) 2.01 -2.14 2.36; I(l) 4.25 0.54 1.78; I(l) 2.28 3.79 1.76; I(l) -0.57 -4.80 2.45"}}, "notes": ["Ta(CH3)3Cl2* is bound differently on the clean face (Ta to 3 Si and 3 Ta; C to 1 Si; C to 1 Ta; H to 1 Ta; Cl to 1 Ta (×2)), so the two faces' values are of unlike states.", "The two faces' tops are bound in unlike ways, so their difference includes a change of path.", "In RPBE the reactant lies above the free molecule at this structure, so barriers and rates from that state mean little there."], "doubts": ["Some of these results are doubtful; see the notes after them."], "notes_on_the_results": {"doubts": ["Ta(CH3)3Cl2*, with the layer, moves an atom of the slab by about 0.82 Å, so it doesn't simply lie on the face as that was cut.", "In rev-vdW-DF2 2 of 6 starts of Ta(CH3)3Cl2* didn't stay as they were. The lowest of those bonded to a spectator, or changed or pushed off one, 0.01 eV below the given state, which may be short-lived.", "H*, with the layer, moves an atom of the slab by about 0.83 Å, so it doesn't simply lie on the face as that was cut.", "The top, with the layer, moves an atom of the slab by about 0.76 Å, so it doesn't simply lie on the face as that was cut."]}, "run_times": ["a search for a fragment's layers with the learned potential PET-MAD (103 atoms): 1,424 s on 16 vCPUs (AMD EPYC).", "anneals by molecular dynamics, and relaxations with a learned potential, and not DFT (97 atoms): 120 s on one shared H100.", "relaxations with a learned potential, and not DFT (97 atoms): 1 s on one shared H100.", "rev-vdW-DF2 relaxation of a slab in our DFT code, 5 runs (97 atoms): 125 to 219 s each on 16 vCPUs (AMD EPYC, Intel Xeon).", "rev-vdW-DF2 single point on a slab in our DFT code, with a search for lower electronic states, 4 runs (97 to 112 atoms): 62 to 534 s each on 16 vCPUs (AMD EPYC).", "a search for a fragment's poses with the learned potential PET-MAD (102 atoms): 1,146 s on 16 vCPUs (AMD EPYC).", "a search for a step's saddles with the learned potential PET-MAD, 2 runs (102 to 112 atoms): 1,186 to 3,290 s each on 16 vCPUs (Intel Xeon).", "a search for a fragment's poses among spectators with the learned potential PET-MAD (112 atoms): 665 s on 16 vCPUs (AMD EPYC).", "rev-vdW-DF2 search for a saddle and its ends in our DFT code, with the learned potential PET-MAD choosing the steps (112 atoms): 3,922 s on 16 vCPUs (Intel Xeon).", "r²SCAN+rVV10 single point on a slab in our DFT code, with a search for lower electronic states, 2 runs (97 to 112 atoms): 335 to 456 s each on 16 vCPUs (AMD EPYC, Intel Xeon).", "optB88-vdW single point on a slab in our DFT code, with a search for lower electronic states, 2 runs (97 to 112 atoms): 115 to 118 s each on 16 vCPUs (AMD EPYC).", "RPBE single point on a slab in our DFT code, with a search for lower electronic states, 2 runs (97 to 112 atoms): 93 to 124 s each on 16 vCPUs (AMD EPYC, Intel Xeon).", "rev-vdW-DF2 force constants of an adsorbate by finite differences in our DFT code, 3 runs (112 atoms): 835 to 1,182 s each on 16 vCPUs (AMD EPYC, Intel Xeon)."]}